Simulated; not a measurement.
{"formula": "Ba2Cu2US5", "space_group": "C2/m", "property": "lattice thermal conductivity", "of": {"temperature_K": 600}, "method": {"name": "the phonons' Boltzmann equation with three-phonon, four-phonon and isotope scattering but none by spins, and wave-like tunnelling between branches, on forces from r²SCAN", "program": "The DFT code, phono3py 4.13 and FourPhonon 1.3, with our own scripts for the force constants", "known_error": "In our tests near 300 K, some in PBEsol, crystals that were too anharmonic for this method or had imaginary modes came out at 0.3 to 4 times the measured value."}, "notes": ["The crystal is taken as perfectly ordered, and any mixing of its elements on one kind of site, as in a solid solution, would usually lower the conductivity, and greatly if their masses differ widely.", "The forces are those of the ferromagnetic state that was calculated, at 0 K. Heat that the spins carry is left out, and so is their scattering of phonons. That scattering would lower the lattice's part, above all where the spins are disordered. In our test at 300 K, MnF₂, MnO and MnTe, and NiO and Fe₂O₃ with a U, came out at 0.7 to 1.4 times their measured conductivities, but Cr₂O₃ at 3.4 times.", "An element's sites are numbered in the order in which the structure lists them.", "Wavevectors q are in the reciprocal axes of the conventional cell.", "The vibrations are calculated without spin–orbit coupling, which can shift them with such heavy atoms.", "The remaining notes are on the crystal's structure and ground state.", "A partly filled 5f shell has several states in r²SCAN, and a calculation can end in one that is up to 0.1 eV per atom above the lowest, with another gap and another ranking of the magnetic orders.", "The ground state's moments on uranium are the spins alone, without the orbital moments that spin–orbit coupling brings. The real moments on uranium, and their order, may be quite different, or they may vanish.", "r²SCAN puts the filled 5f levels of uranium too high and the empty ones too low, so the real gap may be much wider than r²SCAN's.", "r²SCAN can choose the wrong magnetic order, or give one to a crystal that really has none."], "caution": "Some of these results are doubtful; see the notes after them.", "structure": {"cell": {"a": 13.632, "b": 4.087, "c": 9.367, "beta": 115.99}, "sites": [["Ba", "4i", 0.1765, 0, 0.6991], ["Cu", "4i", 0.4474, 0, 0.7022], ["U", "2a", 0, 0, 0], ["S", "2d", 0, 0.5, 0.5], ["S", "4i", 0.1433, 0, 0.3071], ["S", "4i", 0.3888, 0, 0.0653]], "relaxed_in": "r²SCAN", "starting_structure": "a calculated one from the Materials Project"}, "values": {"conductivity_W_per_m_K": null}, "ground_state": {"method": "r²SCAN", "program": "dft", "energy_above_hull_meV_per_atom": 0, "magnetic_order": "ferromagnetic", "kind_of_order_is_decided_in_this_method": false}, "notes_on_the_results": {"notes": ["The conductivity isn't settled, since in displacements as large as thermal motion's at 600 K the cubic forces are 30.8% of the harmonic ones, and we trust force constants of the lattice at rest only up to 30%. Its phonons' widths are on average 7.5% of their frequencies. The fitted force constants give no imaginary phonon.", "The solution itself came to 1.08 W/(m K), as a mean over directions. That and the figures below may be far off, and count as no values. In our tests, crystals that were too anharmonic mostly came out at 0.4 to 0.9 times their measured conductivities, but CuI at 4 times. The force constants were fitted to the forces in 142 randomly displaced supercells, with Born charges found by perturbation theory with PBEsol+U, on the crystal as relaxed in that, with a U of 4 eV on uranium.", "By direction, the solution came to 0.89 W/(m K) along a, 1.37 along b and 0.98 along c.", "The heat capacity is 1.74 MJ/(m³ K). In displacements as large as classical thermal motion's, the cubic forces are 31% of the harmonic ones. The strongest bonds set that figure, which says little of a loosely held atom. Over all the modes, most of which carry little heat, the phonons' widths are on average 7.5% of their frequencies, and would be 4.8% without four-phonon scattering. Four-phonon collisions make 18% of the scattering of those that carry the heat.", "Half of the heat is carried by phonons below 38 cm⁻¹, and nine tenths below 84, in a spectrum that reaches 339 and whose widest gap runs from 299 to 331. Half is carried by free paths of over 13 nm, in modes that hold 0.83% of the heat capacity. Half is carried by phonons that are faster than 2.1 km/s, and half by those that live longer than 5.8 ps. These medians follow whichever modes still carry the heat, so more scattering can raise them.", "By frequency, in steps of 20 cm⁻¹ from zero, the shares of the heat are 14, 37, 23, 14, 5 and 3%, with 4% above 120. By branch, counted from the lowest at each wavevector, the first 6 carry 27, 22, 26, 5, 4 and 4%, and the other 24 together 13%.", "These are the 8 modes with the largest shares of the heat on this mesh of 910 wavevectors, each with its number of equivalent wavevectors, its frequency, speed and lifetime, and their joint share: branch 3 at q = (1/5, 0, 0), ×2, 21 cm⁻¹, 3.8 km/s, 30 ps, 2.9%; branch 3 at q = (1/5, 0, −1/7), ×2, 25 cm⁻¹, 4.2 km/s, 18 ps, 2.3%; branch 3 at q = (0, 1/13, 1/7), ×4, 34 cm⁻¹, 3.9 km/s, 9.8 ps, 2.0%; branch 3 at q = (0, 0, 1/7), ×2, 23 cm⁻¹, 4.0 km/s, 17 ps, 2.0%; branch 1 at q = (1/5, 1/13, −1/7), ×4, 18 cm⁻¹, 2.3 km/s, 25 ps, 1.8%; branch 1 at q = (1/5, 0, −1/7), ×2, 13 cm⁻¹, 2.2 km/s, 49 ps, 1.8%; branch 3 at q = (0, 1/13, 0), ×2, 27 cm⁻¹, 4.2 km/s, 9.1 ps, 1.5%; branch 1 at q = (0, 0, 1/7), ×2, 13 cm⁻¹, 2.2 km/s, 41 ps, 1.5%. The modes nearest Γ also stand for the longer waves that the mesh misses, so their shares, and those of the lowest frequencies, depend on the mesh. The four-phonon rates are sampled at random, so the lifetime and share of a mode that is scattered mostly that way can be far off.", "It would be 23% higher without four-phonon scattering, the same with one isotope of each element, and the same by relaxation times, which treat every collision as resisting the flow. Tunnelling between modes gives 15% of it, or 0.17 W/(m K), which is left out of the shares of the heat above. Our own correction for the longest sound waves, which phono3py's mesh samples poorly, gives 11% of the conductivity. In grains of 100 nm, whose walls scatter every phonon, it is 0.91 W/(m K), or 84% as much. That includes 0.17 W/(m K) of tunnelling, which was calculated again with the walls' scattering added to the modes' widths. Of the heat in those grains, tunnelling aside, half is carried below 45 cm⁻¹ and nine tenths below 94, and the lowest three branches carry 69%. With tunnelling, the conductivity within such a grain is 0.71 W/(m K) along a, 1.21 along b and 0.80 along c. Tunnelling isn't calculated again for the mean values without four-phonon scattering and with one isotope of each element, but is held at 0.17 W/(m K).", "By the fitted force constants, the lowest optical mode at Γ is 65 cm⁻¹, moving the atoms mostly along b, with 52% of its kinetic energy on Ba, 30% on U and 11% on S; and the lowest mode of the waves that double the cell, at q = (0, 0, 1/2), is 39 cm⁻¹, moving the atoms mostly along b, with 52% of its kinetic energy on U, 19% on Cu, 18% on S (12% on S3) and 11% on Ba. Under 40 cm⁻¹ the fit can be off by tens of cm⁻¹, and can hide a weak instability. A mode can be low because its atoms are heavy, so these shares needn't show which atom is held most loosely.", "At 600 K its phonons are strongly damped. Heat then also shifts their frequencies, which is left out, and can change the value by a third or more.", "Its harmonic spectrum, by frozen waves, isn't settled, since shifts of the atoms by about 0.003 Å changed the energy or the moments by more than harmonic forces allow. So its stability isn't known, and the same may have spoilt the numbers here.", "The remaining notes are on the crystal's structure and ground state.", "The magnetic order is undecided, since the lowest states are too close to rank with confidence.", "The magnetic order is in doubt, since the runs that ranked the orders may have filled the orbitals differently."]}, "run_times": {"this_property": ["Drawing of randomly displaced supercells: 2 s on 4 vCPUs (AMD EPYC).", "r²SCAN single point, 146 runs (spin-polarised): from 30 s (30 atoms, 2×2×2 k-mesh) to 9.8 min (50 atoms, 24 k-points) on 16 vCPUs, summing to 6.9 h.", "PBEsol+U single point, 4 runs (10 atoms, spin-polarised): from 10 s (24 k-points, light settings) to 65 s (48 k-points) on 4 vCPUs (AMD EPYC), summing to 2.5 min.", "PBEsol+U single point, 2 runs (10 atoms, spin-polarised): 41 s (48 k-points) and 80 s (192 k-points) on 16 vCPUs (AMD EPYC).", "PBEsol+U search for the lowest filling of the orbitals, 2 runs (10 atoms, spin-polarised, light settings): 17 s (12 k-points) and 4.3 min (16 k-points) on 4 vCPUs (AMD EPYC).", "PBEsol+U relaxation, 3 runs (10 atoms, spin-polarised): from 1.8 min (84 k-points, 5 steps) to 3.2 min (108 k-points, 9 steps) on 16 vCPUs (AMD EPYC), summing to 7.4 min.", "PBEsol+U single point with band energies, 3 runs (10 atoms, 192 k-points, spin-polarised): from 36 s (bands at 15 k-points) to 49 s (bands at 38 k-points) on 16 vCPUs (AMD EPYC), summing to 2.2 min.", "PBEsol+U DFPT permittivity and Born charges with their ground state (10 atoms, 192 k-points, 384-point k-mesh for the field's response in a reduced basis, 960-point k-mesh for the sum of the electric susceptibility, spin-polarised): 9.4 min on 16 vCPUs (AMD EPYC).", "phono3py and FourPhonon, phonon Boltzmann transport with three-phonon scattering and randomly sampled four-phonon processes, after a fit of force constants to given forces (10 atoms, 910 three-phonon q-points): 4.8 min on 16 vCPUs (Intel Xeon).", "Together these used 117 vCPU-hours."]}}